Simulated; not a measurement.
{"formula": "RbFe2F6", "space_group": "Pnma", "property": "orbital make-up of the electronic states", "method": {"name": "r²SCAN+U (U = 2.5 eV on Fe), with Löwdin's projections of the states", "program": "our DFT code", "known_error": "In our tests on eleven compounds of Cr to Ni, VASP's U, which acts on other orbitals than our DFT code's, gave the d states 1 to 9 points more of the valence edge, in one made the lowest empty state another band's, and moved the d states' centre up by up to 0.4 eV and the anion's p down by up to 0.6 in the five where those were compared, while another choice of orbitals often changes a share by 10 to 60% of itself."}, "notes": ["Our DFT code projects the states on free atoms' orbitals, made orthogonal by Löwdin's method, and our own script averages over energy, so counts and shares are approximate.", "A shell's centre is the mean energy of the middle 80% of its filled states, over all its element's atoms, and its marks are the means around their 10% and 90% points. Its count includes its share of the bonds, so a formally empty shell has one too.", "What a shell has below the lowest energy that is counted, as in the 2s bands of N, O and F, is left out, so its count can be short.", "Energies are from the valence-band top, and states are counted down to −12 eV, or −17 for Rb 4p. A shell may have gaps between its marks, so its centre is a mean and needn't be a level. Weight in a distant band can pull a mark far out, and the centre too.", "The U lowers the filled states of the shell that it acts on and raises the empty ones, so these figures depend on its size.", "The shares of the highest filled and the lowest empty state are means over any states that are degenerate with them. Those within 0.3 eV can differ, since a flatter band nearby can outweigh that state.", "The rest of the states lies in shells that aren't named, such as most elements' outer s, or in no orbital, as between the atoms. Most metals' empty p shells aren't projected on, so their neighbours' counts and shares take in part of that weight.", "These states are calculated without spin–orbit coupling, which would split Rb 4p.", "The remaining notes are on the crystal's structure and ground state.", "In our tests on five chlorides and bromides, the gap in r²SCAN with a U was up to 1.5 eV too narrow. We have tested no fluoride, whose gap may be several eV too narrow.", "r²SCAN+U can choose the wrong magnetic order, or give one to a crystal that really has none."], "caution": "The crystal's structure or ground state is in some doubt; see the notes after the results.", "values": {"filled_shells": {"Rb 4p": {"electrons_per_atom": 6.0, "centre_eV": -10.27, "lower_mark_eV": -10.4, "upper_mark_eV": -10.2}, "Fe 3d": {"electrons_per_atom": 5.8, "centre_eV": -5.47, "lower_mark_eV": -9.0, "upper_mark_eV": -1.3}, "F 2p": {"electrons_per_atom": 5.7, "centre_eV": -5.18, "lower_mark_eV": -7.2, "upper_mark_eV": -3.7}}, "shares_within_0.3_eV_of_the_valence_band_top_percent": {"Fe 3d": 94, "F 2p": 5, "the rest": 1}, "shares_within_0.3_eV_of_the_conduction_band_bottom_percent": {"Fe 3d": 92, "F 2p": 7, "the rest": 1}, "shares_of_the_highest_filled_state_percent": {"Fe 3d": 94, "F 2p": 5, "the rest": 1}, "shares_of_the_lowest_empty_state_percent": {"Fe 3d": 93, "F 2p": 7, "the rest": 1}}, "structure": {"cell": {"a": 6.973, "b": 7.469, "c": 10.166}, "sites": [["Rb", "4c", 0.0061, 0.25, 0.3786], ["Fe", "4a", 0, 0, 0], ["Fe", "4c", 0.2005, 0.25, 0.7299], ["F", "4c", 0.0682, 0.25, 0.0343], ["F", "4c", 0.4309, 0.25, 0.8404], ["F", "8d", 0.1212, 0.0094, 0.8302], ["F", "8d", 0.2429, 0.5644, 0.0776]], "relaxed_in": "r²SCAN+U (U = 2.5 eV on Fe)", "starting_structure": "a measured one from the Crystallography Open Database"}, "ground_state": {"method": "r²SCAN+U", "program": "our DFT code", "energy_above_hull_meV_per_atom": 0, "magnetic_order": "antiferromagnetic"}, "notes_on_the_results": {"notes": ["The highest energy at which Rb 4p holds most of the states is −10.18 eV, and the next band begins 0.65 eV above that.", "The remaining notes are on the crystal's structure and ground state.", "The electrons with a U may settle in several states, and this is the lowest that a search found in this cell."]}, "run_times": {"this_property": ["Our DFT code, r²SCAN+U single point with density of states (36 atoms, 60 k-points, 384-point k-mesh for the density of states, spin-polarised): 10 min on 16 vCPUs (AMD EPYC)."]}}